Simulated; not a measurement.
{"material": "amorphous SiO₂/largely crystalline HfO₂ with an oxide layer of 50% Be and 50% V, at 10.9×10¹⁴ cations/cm²", "family": "thinner and thicker dipole layers between amorphous silica and largely crystalline hafnia", "design": {"dopant": "V", "codopant": "Be", "share": 50, "cations": 12}, "added_cations_1e14_per_cm2": {"Be": 5.44, "V": 5.44}, "method": "Learned potentials made this structure. NEP89 quenched the two films, and PET-MAD relaxed them, and then, with every mass set to 25 u, melted the middle of the stack at 5000 K, held it at 3200 K for 4.5 ps, cooled it to 1400 K in 9 ps and then to 100 K, and relaxed it. r²SCAN at 500 eV (PAW, Γ point, dipole correction) then relaxed it for up to 12 steps, towards 0.12 eV/Å. Atoms tagged 0 stayed where the potentials put them, and those tagged 2 moved as one body. The undoped stacks' and crystalline oxides' values were calculated beforehand in the DFT code, with the same PAW files. A threshold shift is the vacuum step of a blank, which is the same stack with a layer of HfO₂, less this stack's. The blank's layer has as many cations as this one. What HSE06 adds to the blank is taken from a blank with eight. No cell was tested for whether bonds still join the silica to the hafnia.", "check_against_measurements": "At this dose the method failed its check. With La, Al and Y, mean shifts from the blank were 0.37 V off, where predicting no shift gives 0.29, though the three came out in the measured order. From the stack with no layer, which wasn't the check's zero, they were 0.20 V off. The measured values were interpolated or scaled from other doses, and the other elements and quantities are unchecked at this one. No measured shift was compared for Be. No measured shift was compared for V.", "limits": "There is no silicon channel, gate metal or fixed charge, and the layer was put at the interface by hand. The potentials have no explicit long-range electrostatics. PET-MAD's energies favour large dipoles more than r²SCAN's do, so it probably exaggerates differences between layers. The slab's free faces can set its gap. The melt's height is fixed by an assumed volume for each oxide, which the added thickness mostly repeats.", "note": "This is one small glass. Its step scatters from glass to glass by 0.6 to 1.2 V, depending on the layer, so only the mean of many is a prediction. A state's shares are as the DFT code divides it among the atoms, and another division would give other shares.", "zero_of_the_shifts": "The blank only adds HfO₂ to HfO₂, which should shift nothing, yet its vacuum step lies 0.41 ± 0.05 V from that of the stack with no layer, for an unknown cause. So the zero of these shifts is unsure by about that much, and those from the blank were mostly more negative than the measured ones. This layer's mean shift is negative from the blank and positive from the stack with no layer, so the calculation doesn't show which way it moves a threshold.", "threshold_shift_of_all_cells_V": {"mean": -0.042, "standard_error": 0.078, "cells": 124, "mean_from_the_stack_with_no_layer": 0.357}, "r2SCAN": {"vacuum_step_hafnia_less_silica_eV": -1.221, "slab_gap_eV": 2.135, "highest_filled_state_shares": {"O": 0.95, "Si": 0.02, "Hf": 0.02, "V": 0.0, "Be": 0.01}, "lowest_empty_state_shares": {"O": 0.24, "Si": 0.0, "Hf": 0.03, "V": 0.73, "Be": 0.0}, "threshold_shift_V": -0.343, "largest_force_left_eV_per_angstrom": 0.093, "dopants": {"Be": {"effective_coordination_number": 3.29, "oxygen_bond_angstrom": 1.599, "share_of_its_oxygens_on_Si": 0.45, "share_of_its_oxygens_on_Hf": 0.55}, "V": {"effective_coordination_number": 3.81, "oxygen_bond_angstrom": 1.72, "share_of_its_oxygens_on_Si": 0.18, "share_of_its_oxygens_on_Hf": 0.41}}, "Si_O_Si_bridges": 40, "oxygens_on_one_Si": 16, "O_O_bonds": 0}, "structure_from_the_learned_potentials": {"cell_angstrom": [10.5, 10.5, 30.0], "elements": "O O O O O O Si O O O O O Si Si O O Si O O Si O O Si Si O O O Si O Si Si O O O O O Si O O O Si O O Si Si Si O Si Si Si Si Si O O Si Si O O O O O Si O O Si O O O O O O O Hf O Hf Hf O Hf Hf Hf O Hf O O O O O O O Hf Hf O Hf Hf O O O O Hf O O O Hf O O O O Hf O O O O O Hf O O O Hf Hf Hf O Hf O O O Hf Hf O O O O O O O O O O Hf Hf O O O Hf O V O Be O Be V O O Be O V O O O O O V O O O Be O O V Be O Be O O V O O O", "tags": "110111010000111101000011111101010110011010100010111110011111100110000001211121212222122121212111212211212112111221112111122221221122122221211122111111111111111111111111111111111", "positions_angstrom": [[8.981, 3.158, 11.472], [10.231, 6.585, 12.034], [5.738, 10.232, 6.312], [4.049, 8.482, 15.826], [6.579, 9.054, 15.287], [4.521, 1.63, 10.489], [6.43, 6.566, 7.541], [7.629, 6.872, 11.841], [1.25, 0.537, 7.426], [0.655, 1.933, 5.305], [3.642, 8.702, 6.751], [6.142, 5.999, 9.062], [4.659, 2.878, 11.52], [5.301, 7.086, 9.945], [10.05, 1.332, 9.105], [10.147, 1.429, 16.377], [0.728, 7.141, 7.942], [2.205, 1.848, 9.488], [9.621, 7.134, 5.395], [8.644, 1.46, 8.28], [10.139, 5.967, 7.699], [3.02, 0.403, 5.633], [3.624, 5.589, 11.957], [9.067, 1.795, 12.456], [6.4, 9.145, 12.64], [7.588, 1.306, 11.886], [8.737, 9.117, 11.215], [5.745, 1.273, 17.362], [0.461, 9.756, 5.2], [7.294, 8.478, 11.474], [0.999, 1.764, 8.462], [4.832, 6.45, 11.318], [2.16, 6.698, 7.289], [0.833, 7.269, 9.568], [6.18, 3.42, 11.271], [4.944, 6.432, 6.826], [1.363, 0.512, 5.809], [7.67, 2.365, 9.259], [10.173, 0.684, 12.264], [7.773, 0.113, 8.054], [3.459, 0.808, 9.61], [8.379, 9.39, 5.883], [2.532, 0.514, 17.054], [7.14, 9.61, 6.94], [4.124, 10.233, 6.69], [3.674, 7.267, 7.462], [4.354, 2.311, 13.025], [10.28, 2.947, 6.29], [0.945, 7.2, 11.172], [2.482, 9.627, 11.811], [8.842, 6.54, 12.834], [7.531, 2.613, 10.86], [3.517, 4.704, 19.193], [0.056, 8.493, 7.346], [9.87, 8.713, 5.894], [3.318, 1.27, 13.704], [7.406, 7.113, 16.488], [0.985, 8.848, 11.657], [2.219, 6.328, 11.6], [6.962, 1.592, 16.318], [8.709, 5.121, 13.679], [9.252, 5.818, 6.343], [8.962, 2.128, 6.828], [6.25, 8.368, 10.217], [7.384, 7.646, 14.986], [9.746, 4.379, 5.699], [3.961, 7.389, 9.057], [6.796, 8.162, 7.604], [7.65, 5.815, 6.748], [4.055, 0.388, 8.184], [0.745, 3.134, 7.606], [2.958, 9.93, 10.294], [5.205, 6.691, 23.27], [8.648, 4.28, 20.957], [6.904, 2.754, 20.429], [9.045, 0.53, 19.194], [5.204, 2.807, 24.743], [6.903, 8.352, 20.719], [3.454, 4.103, 24.373], [1.849, 0.459, 19.572], [1.705, 2.808, 24.746], [6.956, 9.354, 24.371], [10.455, 0.324, 22.985], [6.954, 2.853, 22.789], [8.579, 9.455, 20.443], [5.207, 8.059, 24.741], [5.204, 10.499, 24.795], [10.375, 6.819, 19.348], [3.452, 2.852, 22.788], [1.816, 5.868, 19.386], [3.454, 9.353, 24.371], [8.698, 6.98, 21.152], [6.952, 4.103, 24.373], [10.444, 3.065, 20.645], [4.003, 5.476, 13.498], [1.582, 4.269, 20.692], [3.454, 0.325, 22.981], [3.709, 10.158, 19.544], [8.702, 6.689, 23.271], [10.458, 8.104, 22.784], [1.754, 9.471, 20.99], [3.119, 2.076, 19.102], [10.455, 9.351, 24.372], [8.664, 1.619, 21.081], [3.456, 5.576, 22.984], [1.715, 1.734, 21.191], [7.512, 5.794, 19.104], [1.704, 6.689, 23.269], [5.117, 1.714, 21.114], [6.119, 1.19, 18.995], [5.484, 4.192, 20.627], [8.705, 8.058, 24.742], [8.704, 10.5, 24.8], [5.216, 5.842, 19.314], [0.193, 1.735, 19.183], [0.193, 9.759, 19.091], [10.455, 2.851, 22.791], [5.696, 8.166, 16.989], [0.004, 8.377, 20.646], [3.506, 3.217, 20.646], [10.016, 4.408, 18.922], [5.206, 1.44, 23.27], [3.456, 8.102, 22.786], [1.704, 5.249, 24.796], [5.204, 5.249, 24.798], [4.938, 8.771, 13.901], [1.704, 1.439, 23.273], [8.706, 2.808, 24.746], [5.25, 6.934, 21.135], [3.405, 7.195, 19.216], [8.701, 5.249, 24.799], [6.953, 5.575, 22.983], [1.686, 6.99, 21.13], [6.958, 8.104, 22.785], [1.704, 8.058, 24.74], [6.957, 0.327, 22.983], [1.705, 10.499, 24.798], [3.588, 8.506, 20.726], [10.453, 4.103, 24.375], [2.445, 0.561, 12.536], [8.644, 10.371, 14.737], [6.042, 4.074, 18.07], [8.706, 1.441, 23.274], [10.452, 5.576, 22.985], [8.939, 5.641, 19.865], [8.352, 10.18, 17.489], [3.103, 2.089, 17.541], [1.778, 3.007, 17.145], [9.035, 3.577, 17.951], [8.507, 0.684, 16.08], [8.25, 2.53, 18.767], [9.131, 2.438, 14.012], [5.317, 5.568, 14.216], [6.057, 6.926, 14.225], [1.8, 4.427, 16.272], [4.562, 2.367, 16.936], [6.081, 7.909, 18.942], [1.082, 10.016, 15.097], [5.467, 9.624, 21.018], [4.115, 0.152, 14.592], [1.267, 0.898, 15.822], [8.899, 3.976, 16.393], [8.727, 7.597, 14.088], [3.415, 4.512, 15.88], [3.854, 10.059, 16.158], [3.436, 8.642, 12.611], [0.576, 4.363, 14.885], [5.13, 4.416, 16.693], [9.97, 9.792, 11.721], [5.979, 4.523, 15.27], [5.046, 0.403, 20.096], [1.502, 5.707, 17.317], [4.966, 6.14, 17.221], [9.407, 3.984, 14.793], [3.633, 4.104, 11.256], [2.193, 1.943, 14.693], [5.126, 10.284, 17.128]]}, "structure_after_r2SCAN": {"cell_angstrom": [10.5, 10.5, 30.0], "elements": "O O O O O O Si O O O O O Si Si O O Si O O Si O O Si Si O O O Si O Si Si O O O O O Si O O O Si O O Si Si Si O Si Si Si Si Si O O Si Si O O O O O Si O O Si O O O O O O O Hf O Hf Hf O Hf Hf Hf O Hf O O O O O O O Hf Hf O Hf Hf O O O O Hf O O O Hf O O O O Hf O O O O O Hf O O O Hf Hf Hf O Hf O O O Hf Hf O O O O O O O O O O Hf Hf O O O Hf O V O Be O Be V O O Be O V O O O O O V O O O Be O O V Be O Be O O V O O O", "tags": "110111010000111101000011111101010110011010100010111110011111100110000001211121212222122121212111212211212112111221112111122221221122122221211122111111111111111111111111111111111", "positions_angstrom": [[9.042, 3.163, 11.462], [10.267, 6.617, 12.043], [5.738, 10.232, 6.312], [4.128, 8.548, 15.883], [6.656, 9.088, 15.308], [4.55, 1.668, 10.457], [6.43, 6.566, 7.541], [7.664, 6.867, 11.883], [1.25, 0.537, 7.426], [0.655, 1.933, 5.305], [3.642, 8.702, 6.751], [6.142, 5.999, 9.062], [4.712, 2.906, 11.495], [5.312, 7.096, 9.943], [10.052, 1.328, 9.099], [10.289, 1.407, 16.424], [0.728, 7.141, 7.942], [2.199, 1.824, 9.498], [9.621, 7.134, 5.395], [8.644, 1.46, 8.28], [10.139, 5.967, 7.699], [3.02, 0.403, 5.633], [3.662, 5.603, 11.965], [9.139, 1.812, 12.456], [6.438, 9.153, 12.642], [7.643, 1.33, 11.92], [8.772, 9.105, 11.224], [5.903, 1.307, 17.415], [0.461, 9.756, 5.2], [7.328, 8.466, 11.486], [0.999, 1.764, 8.462], [4.855, 6.479, 11.327], [2.16, 6.698, 7.289], [0.843, 7.274, 9.57], [6.235, 3.438, 11.265], [4.944, 6.432, 6.826], [1.363, 0.512, 5.809], [7.691, 2.363, 9.274], [10.226, 0.686, 12.238], [7.773, 0.113, 8.054], [3.48, 0.817, 9.614], [8.379, 9.39, 5.883], [2.704, 0.527, 17.042], [7.14, 9.61, 6.94], [4.124, 10.233, 6.69], [3.674, 7.267, 7.462], [4.424, 2.33, 12.998], [10.28, 2.947, 6.29], [0.984, 7.212, 11.174], [2.539, 9.628, 11.841], [8.891, 6.552, 12.866], [7.584, 2.621, 10.873], [3.703, 4.72, 19.261], [0.056, 8.493, 7.346], [9.87, 8.713, 5.894], [3.402, 1.3, 13.703], [7.474, 7.142, 16.52], [1.04, 8.86, 11.657], [2.252, 6.335, 11.609], [7.128, 1.613, 16.377], [8.804, 5.128, 13.713], [9.252, 5.818, 6.343], [8.962, 2.128, 6.828], [6.286, 8.355, 10.224], [7.435, 7.667, 15.015], [9.746, 4.379, 5.699], [3.961, 7.389, 9.057], [6.796, 8.162, 7.604], [7.65, 5.815, 6.748], [4.055, 0.388, 8.184], [0.745, 3.134, 7.606], [3.036, 9.935, 10.333], [5.383, 6.707, 23.318], [8.816, 4.301, 21.013], [7.085, 2.751, 20.498], [9.213, 0.528, 19.238], [5.382, 2.823, 24.791], [7.078, 8.343, 20.759], [3.632, 4.119, 24.421], [2.017, 0.461, 19.638], [1.883, 2.823, 24.793], [7.134, 9.37, 24.418], [10.633, 0.34, 23.032], [7.132, 2.869, 22.836], [8.743, 9.464, 20.487], [5.385, 8.075, 24.789], [5.382, 10.515, 24.843], [10.55, 6.83, 19.398], [3.631, 2.868, 22.836], [1.995, 5.877, 19.43], [3.633, 9.369, 24.418], [8.878, 6.989, 21.196], [7.13, 4.119, 24.421], [10.607, 3.068, 20.688], [4.053, 5.476, 13.501], [1.742, 4.273, 20.709], [3.633, 0.341, 23.029], [3.883, 10.168, 19.603], [8.881, 6.705, 23.319], [10.636, 8.12, 22.832], [1.929, 9.475, 21.045], [3.271, 2.087, 19.134], [10.633, 9.367, 24.42], [8.859, 1.624, 21.134], [3.634, 5.592, 23.032], [1.894, 1.753, 21.236], [7.689, 5.84, 19.151], [1.882, 6.705, 23.316], [5.282, 1.712, 21.163], [6.287, 1.206, 19.044], [5.688, 4.185, 20.627], [8.883, 8.074, 24.79], [8.882, 10.516, 24.848], [5.401, 5.85, 19.337], [0.359, 1.739, 19.232], [0.363, 9.762, 19.15], [10.634, 2.867, 22.839], [5.772, 8.199, 17.036], [0.173, 8.38, 20.696], [3.676, 3.214, 20.678], [10.152, 4.414, 18.945], [5.384, 1.456, 23.318], [3.634, 8.118, 22.834], [1.882, 5.265, 24.844], [5.382, 5.265, 24.845], [4.998, 8.83, 13.94], [1.882, 1.455, 23.32], [8.884, 2.824, 24.793], [5.424, 6.928, 21.173], [3.567, 7.213, 19.254], [8.879, 5.265, 24.847], [7.131, 5.591, 23.031], [1.871, 6.999, 21.175], [7.136, 8.12, 22.833], [1.882, 8.073, 24.788], [7.135, 0.343, 23.03], [1.884, 10.514, 24.846], [3.765, 8.507, 20.77], [10.632, 4.119, 24.422], [2.512, 0.564, 12.564], [8.773, 10.363, 14.777], [6.243, 4.126, 18.042], [8.885, 1.456, 23.322], [10.63, 5.591, 23.033], [9.115, 5.647, 19.906], [8.517, 10.168, 17.532], [3.255, 2.083, 17.57], [1.92, 2.98, 17.158], [9.168, 3.586, 17.989], [8.646, 0.668, 16.124], [8.419, 2.544, 18.835], [9.264, 2.454, 14.008], [5.364, 5.599, 14.227], [6.096, 6.96, 14.263], [1.937, 4.414, 16.302], [4.721, 2.406, 17.004], [6.216, 7.934, 18.98], [1.23, 10.058, 15.074], [5.661, 9.629, 21.058], [4.224, 0.212, 14.608], [1.405, 0.921, 15.834], [9.024, 3.944, 16.418], [8.772, 7.61, 14.11], [3.55, 4.52, 15.906], [3.971, 10.123, 16.206], [3.482, 8.65, 12.666], [0.69, 4.365, 14.911], [5.278, 4.445, 16.704], [10.006, 9.793, 11.706], [6.075, 4.558, 15.25], [5.225, 0.406, 20.149], [1.65, 5.672, 17.37], [5.052, 6.159, 17.252], [9.528, 3.989, 14.817], [3.681, 4.129, 11.245], [2.288, 1.988, 14.689], [5.267, 10.331, 17.159]]}, "run_times": ["melt and quench of 2 cells with the learned potential PET-MAD, 64 runs (177 atoms): 2,160 to 5,797 s each on 4 vCPUs (AMD EPYC, Intel Xeon).", "r²SCAN relaxation, 128 runs (177 atoms): 133 to 955 s each on 16 vCPUs (AMD EPYC, Intel Xeon).", "HSE06 single point, 4 runs (177 atoms): 702 to 1,275 s each on 16 vCPUs (AMD EPYC, Intel Xeon)."]}